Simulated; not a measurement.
{"formula": "K7O2IBr2", "space_group": "I4/mmm", "property": "refractive index and optical absorption", "method": {"name": "r²SCAN+rVV10 by independent particles, moved to HSE06's gap, without excitons, local fields, phonons or spin–orbit coupling", "program": "dft", "known_error": "In our tests on 54 crystals with direct gaps over 1.2 eV, it missed the refractive index measured below the gap by 3% on average, while Abbe numbers were about a quarter too high, and absorption near the edge was often only half the measured."}, "notes": ["If p, d or f levels of I form a band edge, spin–orbit coupling mixes them, which can brighten a weak or forbidden transition, though not one that parity forbids, and can shrink the spread between polarisations.", "The onsets share the error of HSE06's gap. In our tests on 150 semiconductors to which it gave 1 to 4 eV, HSE06 missed the measured gap by 0.3 eV on average, and was up to about 1 eV too narrow in ionic ones.", "The remaining notes are on the crystal's structure and ground state.", "The gap in r²SCAN+rVV10 is typically 20 to 30% too narrow, by our tests."], "values": {"refractive_index_at_long_wavelengths": 1.66, "electronic_permittivity": 2.75, "refractive_index_at_589_nm": 1.72, "birefringence_at_long_wavelengths": 0.014, "birefringence_at_589_nm": 0.007, "abbe_number": null, "onset_of_direct_absorption_at_1_per_μm_eV": 2.41, "onset_above_band_gap_eV": 0.22, "onset_of_direct_absorption_at_10_per_μm_eV": 5.26, "direct_absorption_at_589_nm_per_μm": 0, "efficiency_of_an_ideal_solar_cell_0.5_μm_thick_by_direct_absorption_percent": 13.4}, "structure": {"cell": {"a": 5.172, "c": 26.812}, "sites": [["K", "2a", 0, 0, 0], ["K", "4e", 0, 0, 0.1928], ["K", "8g", 0, 0.5, 0.0986], ["O", "4e", 0, 0, 0.0989], ["I", "2b", 0, 0, 0.5], ["Br", "4e", 0, 0, 0.3156]], "relaxed_in": "r²SCAN+rVV10", "starting_structure": "a calculated one from the Alexandria database"}, "ground_state": {"method": "r²SCAN+rVV10", "program": "dft", "energy_above_hull_meV_per_atom": 2, "magnetic_order": "none"}, "notes_on_the_results": {"notes": ["Every transition is moved up by 0.87 eV, which makes the least direct gap 2.19 eV, as in HSE06. That is also its band gap.", "The transition across r²SCAN+rVV10's least direct gap, at Γ, is weak: its Kane energy 2|p|²/m is 0.29 eV, as a mean over polarisations (0.43 across c and 0.00 along c). That is summed over the 2 transitions within about 0.03 eV of the lowest. No transition at that point up to 3.0 eV higher has a mean Kane energy of 1 eV.", "Some polarisation reaches 1 per μm at 2.25 eV, and at 2.47 eV all of them do, a spread of 0.22 eV. By axis, it is first reached at 2.25 eV across c and 2.47 eV along c.", "Up to 9 eV, the mean ε₂, smoothed by 0.1 eV, has a peak of 3.4 at 8.1 eV.", "The mean index rises by 0.0273 from 656 to 486 nm, for an Abbe number of 26.3, which doesn't count, since the crystal absorbs at or near those wavelengths.", "Sunlight (AM1.5G) offers 10.9 mA/cm² above the band gap of 2.19 eV, of which a film 500 nm thick on a mirror, with no reflection at its front, absorbs 7.7. With only the radiative loss of a perfect absorber with that gap, a film's efficiency would be 13.4%."]}, "run_times": {"this_property": ["HSE06 single point with band energies (12 atoms, 49 k-points, bands at 4 k-points): 12 s on 16 vCPUs (AMD EPYC).", "r²SCAN+rVV10 single point with independent-particle optics (12 atoms, 64 k-points, 117 bands, k·p interpolation between the k-points): 69 s on 4 vCPUs (Intel Xeon).", "r²SCAN+rVV10 single point with independent-particle optics (12 atoms, 64 k-points, 1 k-point for the optics, 20 empty bands): 44 s on 4 vCPUs (Intel Xeon).", "Together these used 11 vCPU-minutes."]}}